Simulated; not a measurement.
{"formula": "MgTiIr4Zn2", "space_group": "P4/mmm", "property": "Mössbauer parameters", "of": {"nucleus": "193Ir"}, "method": {"name": "r²SCAN", "program": "dft", "known_error": "These runs use's own PAW data, which differ from the ground state's."}, "notes": ["Spin–orbit coupling is left out, which can move the gradients at and beside Ir. In our tests it moved some heavy elements' by next to nothing, and Bi's in Bi₂Se₃ by over half."], "structure": {"cell": {"a": 4.298, "c": 6.083}, "sites": [["Mg", "1a", 0, 0, 0], ["Ti", "1d", 0.5, 0.5, 0.5], ["Ir", "4i", 0, 0.5, 0.2527], ["Zn", "1b", 0, 0, 0.5], ["Zn", "1c", 0.5, 0.5, 0]], "relaxed_in": "r²SCAN", "starting_structure": "a calculated one from the Open Quantum Materials Database"}, "values": {"sites": {"Ir": {"isomer_shift_mm_per_s": -0.32, "quadrupole_splitting_mm_per_s": -0.38, "Vzz_1e21_V_per_m2": -2.44, "asymmetry": 0.32, "Vzz_axis": "at right angles to c"}}}, "ground_state": {"method": "r²SCAN", "program": "dft", "energy_above_hull_meV_per_atom": 31, "magnetic_order": "none"}, "notes_on_the_results": {"notes": ["The parameters are for atoms at rest. Velocities are for the γ ray of 73 keV. The splitting has the sign of eQVzz, for the ground level's tabulated quadrupole moment Q of +751 mb (Stone, IAEA, INDC(NDS)-0833, 2021).", "At Ir, a coarser mesh of k-points changes the quadrupole splitting by 0.05 mm/s.", "By Löwdin's projections in the DFT code, Ir's d orbitals hold 8.34 electrons, and dxy + dx²−y² − (dxz + dyz)/2 − dz² is −0.10, with z along the axis of Vzz. These counts move charge from anions to cations, so they compare only between sites with like neighbours, and to about 0.03 electron. A positive imbalance makes Vzz more positive, but uneven p orbitals, which aren't counted, often outweigh it.", "The isomer shift is against Ir metal, from the density at the nucleus by a straight line that is fitted to the measured shifts of 7 sites. So few sites make the known error itself unsure, and five of them are complex ions, which we calculated in salts of our own choice."]}, "run_times": {"this_property": ["r²SCAN single point with electric field gradients (8 atoms, 3,528 k-points): 2.4 min on 4 vCPUs (Intel Xeon).", "r²SCAN single point with electric field gradients on a coarser k-mesh as a check (8 atoms, 1,694 k-points): 56 s on 4 vCPUs (Intel Xeon).", "r²SCAN single point (8 atoms, 768 k-points): 32 s on 4 vCPUs (Intel Xeon).", "Together these used 16 vCPU-minutes."]}}